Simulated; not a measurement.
{"formula": "Zr4GeN2", "space_group": "Cmcm", "property": "surface energy and work function", "of": {"face": "(0 0 1)", "termination": "half a plane of ZrGe, with Zr at 1.65 Å beneath it as cut"}, "method": {"name": "r²SCAN on a slab", "program": "dft", "known_error": "In our r²SCAN tests, work functions were 0.2 eV too low on average and up to 0.7 (37 faces of 16 crystals), and five elements' mean surface energies within 21% of measurement; compounds' are untested."}, "notes": ["The surface stress is rough: in our test on one face of a metal, it went from 0.8 to 1.9 N/m with the mesh and the thickness.", "The cut leaves half of one plane on each side, and a face that ends in a whole plane can have very different values.", "The cut breaks 26.3 Zr–Zr (3.16 to 3.45 Å), 15.8 Zr–Ge (2.76 to 3.11 Å) and 5.3 Zr–N (2.24 Å) bonds per nm², for the two new faces together.", "The slab is bare and stoichiometric. A learned potential (PET-OMat) chose its cut and starting positions, from which r²SCAN relaxed it. A reconstruction may have been missed, and no other thickness was tried."], "values": {"surface_energy_J_per_m2": 2.03, "work_function_eV": 3.92, "tensile_surface_stress_averaged_over_directions_N_per_m": 2.6, "outer_atoms_move_out_from_slab_middle_A": {"Ge": -0.13, "Zr": -0.18}}, "structure": {"cell": {"a": 3.462, "b": 10.982, "c": 11.467}, "sites": [["Zr", "4a", 0, 0, 0], ["Zr", "4c", 0, 0.4246, 0.25], ["Zr", "8f", 0, 0.2638, 0.606], ["Ge", "4c", 0, 0.1101, 0.25], ["N", "8f", 0, 0.3671, 0.0628]], "relaxed_in": "r²SCAN", "starting_structure": "a calculated one from the Alexandria database", "slab": {"atoms": 28, "thickness_A": 11.5, "surface_cell": {"a": 3.46, "b": 10.98, "gamma": 90.0}}}, "ground_state": {"method": "r²SCAN", "program": "dft", "energy_above_hull_meV_per_atom": 71, "magnetic_order": "none"}, "notes_on_the_results": {"notes": ["Another cut of this face gives 1.98 J/m², as the mean of its two sides."]}, "run_times": {"this_property": ["The learned potential PET-OMat, first guess at the structure, which DFT may not use (14 atoms): 13 s on 4 vCPUs (AMD EPYC).", "The learned potential PET-OMat, screening and relaxations of candidate slabs, 3 runs (at most 112 atoms): from 32 s (1 face) to 5.3 min (14 faces) on 16 vCPUs, summing to 6.4 min.", "r²SCAN relaxation in a fixed cell, 4 runs (cell with vacuum, 6 steps): from 30 s (14 atoms, 121 k-points) to 2.0 min (70 atoms, 20 k-points) on 16 vCPUs, summing to 5.1 min.", "r²SCAN single point, 7 runs: from 30 s (14 atoms, 256 k-points, cell with vacuum) to 61 s (14 atoms, 950 k-points) on 16 vCPUs, summing to 5.8 min.", "r²SCAN single point (14 atoms, 1,040 k-points): 99 s on 4 vCPUs (Intel Xeon 6975P-C).", "Together these used 4.7 vCPU-hours.", "These runs were for 4 cuts of its faces together."]}}